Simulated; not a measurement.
{"material": "P4/mmm CuAu(001) on Fm-3m HfC(100)", "family": "joints between two conductors", "design": {"substrate": "HfC", "film": "CuAu", "fit": 1}, "method": "One abrupt interface between two stoichiometric slabs in vacuum, at 0 K, with the film strained to the substrate. Indices are on the axes of each space group's standard setting. Each crystal was relaxed beforehand in r²SCAN+rVV10 in VASP. The learned potential PET-MAD ranked its faces and endings, and with D3 chose the arrangement, and but for magnetic metals and some other magnets set the film's thinning and inner displacements and each slab's far face, which DFT holds as they are. r²SCAN+rVV10 in our DFT code (PAW, 480 eV, dipole correction) relaxed up to 6 Å on each side of the interface, and the same atoms of each slab alone, for up to three pairs of endings. The values are those of the pair with the highest work of separation less the cost of its two cuts, which is the potential's less what the bare slabs gain in DFT.", "check_against_measurements": {"summary": "The works were compared with published values for 30 pairs. The 6 pairs of solid elements, whose values rest on estimated surface energies, were 0.27 J/m² off (root mean square), but the 24 of a metal on a carbide, nitride or boride, mostly measured as liquid drops and then raised by 28% (the median by which the solid metals' calculated surface energies exceed their liquids' measured surface tensions), were 1.3 J/m² too high on average, and their differences hardly beat predicting none (1.15 against 1.26 J/m²). The work functions of 41 faces, nearly all of elements, were 0.31 eV off, and 0.11 eV too low on average. Works between other compounds, and the distance, are unchecked. About a fifth of the library was added after this comparison: most of its magnets, ordered alloys and semimetals, every crystal of over 24 atoms, and those with Pr, Nd or a noble gas.", "properties": {"work of separation": {"bar": "missed, with an error in a change of 1.18 J/m², against a bar of 0.45 and 1.44 for predicting no change", "least_change_taken_as_resolved": "1.45 J/m²"}, "contact potential": {"bar": "missed, with an error in a change of 0.41 eV, against a bar of 0.30 and 0.82 for predicting no change", "least_change_taken_as_resolved": "0.45 eV"}}}, "warnings": ["Nothing tests whether the two crystals would react, or whether this interface could be grown. Other faces, endings or oxygen contents can give very different values."], "caution": "Some of these results are doubtful; see the notes after them.", "substrate": {"formula": "HfC", "space_group": "Fm-3m", "face": "(100)", "cells_in_the_ending": 1, "outer_planes_before_relaxing": "HfC, HfC at 2.3 Å", "bare_work_function_eV": 4.23}, "film": {"formula": "CuAu", "space_group": "P4/mmm", "face": "(001)", "cells_in_the_ending": 1, "outer_planes_before_relaxing": "Cu, Au at 1.7 Å", "note": "The lattice lengths are the unstrained crystal's, and the bare levels the strained film's.", "bare_work_function_eV": 4.33}, "fit": "5 cells of CuAu(001) on 4 of HfC(100), with [2-10] along [011], in 42.9 Å² and 80 atoms; the film is strained by +1.1% and +1.1% in the plane and −2.1% along its normal", "values": {"work_of_separation_J_per_m2": 2.96, "shortest_distance_across_A": 1.92, "contact_potential_eV": 0.1}, "standard_errors": {}, "definitions": {"work_of_separation_J_per_m2": "The energy to part the interface into two relaxed slabs, with the film still strained.", "shortest_distance_across_A": "The shortest distance between an atom of the substrate and one of the film.", "contact_potential_eV": "The film's work function less the substrate's, on the bare faces that join."}, "search": ["the learned potential PET-MAD, with D3's dispersion, relaxed 32 placings of 2 pairs of endings, and has a work of separation of 3.05 J/m² for this one", "HfC ends, before relaxing and in one cell of its face, in HfC, HfC at 2.3 Å", "CuAu ends, before relaxing and in one cell of its face, in Cu, Au at 1.7 Å"], "other_endings": ["in the same DFT with CuAu ending in Au, Cu at 1.7 Å, which ranks 0.95 J/m² behind: contact potential +0.77 eV and work of separation 2.02 J/m² (its joined cell's furthest atom, of Au, moved 0.48 Å)"], "bonding": "shortest distance across 1.92 Å (Cu–C, the film's atom first); contacts within 1.17 times their covalent radii and 0.7 Å of both atoms' shortest: Cu–C 9.3 per nm² at 1.92–1.98 Å, Cu–Hf 2.3 per nm² at 2.69 Å, Au–Hf 2.3 per nm² at 3.46 Å", "structure": {"cell_A": [[6.551, 0.0, 0.0], [0.0, 6.551, 0.0], [0.0, 0.0, 38.4]], "symbols": "Hf C Hf C Hf C Hf C Hf C Hf C Hf C Hf C Hf C Hf C Hf C Hf C Hf C Hf C Hf C Hf C Hf C Hf C Hf C Hf C Au Cu Au Cu Au Cu Au Cu Au Cu Au Cu Au Cu Au Cu Au Cu Au Cu Au Cu Au Cu Au Cu Au Cu Au Cu Au Cu Au Cu Au Cu Au Cu Au Cu", "substrate_atoms": 40, "positions_from_the_learned_potential_A": [[6.55, 6.55, 7.73], [1.64, 1.63, 7.65], [1.64, 1.64, 9.99], [6.55, 6.55, 9.93], [0.0, 0.0, 12.27], [1.64, 1.64, 12.27], [1.64, 1.64, 14.56], [6.55, 6.55, 14.59], [6.54, 6.55, 16.8], [1.65, 1.65, 16.83], [6.55, 3.28, 7.73], [1.64, 4.91, 7.65], [1.64, 4.91, 9.99], [6.55, 3.27, 9.93], [-0.0, 3.28, 12.27], [1.64, 4.91, 12.27], [1.64, 4.92, 14.56], [0.0, 3.28, 14.59], [0.03, 3.29, 16.81], [1.64, 4.92, 16.88], [3.27, 6.55, 7.73], [4.91, 1.63, 7.65], [4.91, 1.64, 9.99], [3.27, 6.55, 9.93], [3.28, -0.0, 12.27], [4.91, 1.64, 12.27], [4.92, 1.64, 14.56], [3.28, 6.55, 14.59], [3.27, 6.54, 16.81], [4.92, 1.63, 16.86], [3.27, 3.28, 7.73], [4.91, 4.91, 7.65], [4.91, 4.91, 9.99], [3.27, 3.27, 9.93], [3.28, 3.28, 12.27], [4.91, 4.91, 12.27], [4.91, 4.91, 14.56], [3.28, 3.27, 14.61], [3.28, 3.27, 16.82], [4.91, 4.9, 16.87], [0.43, 3.45, 30.75], [1.09, 5.41, 29.14], [0.44, 3.45, 27.45], [1.09, 5.41, 25.78], [0.43, 3.45, 24.1], [1.05, 5.26, 22.37], [0.34, 3.38, 20.35], [1.47, 5.27, 18.82], [1.74, 0.83, 30.75], [2.4, 2.79, 29.14], [1.75, 0.83, 27.45], [2.4, 2.79, 25.78], [1.74, 0.83, 24.1], [2.3, 2.87, 22.48], [1.75, 0.84, 21.08], [1.5, 1.55, 18.73], [4.36, 2.14, 30.75], [5.02, 4.1, 29.14], [4.37, 2.14, 27.45], [5.02, 4.1, 25.78], [4.36, 2.14, 24.1], [5.13, 4.22, 22.34], [4.31, 2.2, 20.96], [4.94, 4.58, 18.81], [5.67, 6.07, 30.75], [6.33, 1.48, 29.14], [5.68, 6.07, 27.45], [6.33, 1.48, 25.78], [5.67, 6.07, 24.1], [6.29, 1.53, 22.46], [5.9, 6.19, 20.54], [5.36, 1.75, 18.75], [3.05, 4.76, 30.75], [3.71, 0.17, 29.14], [3.06, 4.76, 27.45], [3.71, 0.17, 25.78], [3.05, 4.76, 24.1], [3.85, 0.04, 22.37], [3.03, 4.59, 20.73], [3.6, 0.17, 19.48]], "relaxed_positions_A": [[6.55, 6.55, 7.73], [1.64, 1.63, 7.65], [1.64, 1.64, 9.99], [6.55, 6.55, 9.93], [0.0, 0.0, 12.27], [1.64, 1.64, 12.27], [1.64, 1.64, 14.56], [6.55, 6.55, 14.59], [6.53, 6.54, 16.81], [1.65, 1.65, 16.84], [6.55, 3.28, 7.73], [1.64, 4.91, 7.65], [1.64, 4.91, 9.99], [6.55, 3.27, 9.93], [0.0, 3.28, 12.27], [1.64, 4.91, 12.27], [1.64, 4.92, 14.56], [0.0, 3.28, 14.59], [0.02, 3.29, 16.83], [1.63, 4.92, 16.88], [3.27, 6.55, 7.73], [4.91, 1.63, 7.65], [4.91, 1.64, 9.99], [3.27, 6.55, 9.93], [3.28, 0.0, 12.27], [4.91, 1.64, 12.27], [4.92, 1.64, 14.56], [3.28, 6.55, 14.59], [3.27, 6.54, 16.83], [4.92, 1.63, 16.85], [3.27, 3.28, 7.73], [4.91, 4.91, 7.65], [4.91, 4.91, 9.99], [3.27, 3.27, 9.93], [3.28, 3.28, 12.27], [4.91, 4.91, 12.27], [4.91, 4.91, 14.56], [3.28, 3.28, 14.61], [3.28, 3.27, 16.83], [4.91, 4.9, 16.86], [0.43, 3.44, 30.75], [1.09, 5.41, 29.14], [0.43, 3.44, 27.45], [1.09, 5.41, 25.78], [0.43, 3.44, 24.11], [1.03, 5.24, 22.37], [0.32, 3.38, 20.27], [1.5, 5.27, 18.82], [1.74, 0.82, 30.75], [2.4, 2.79, 29.14], [1.74, 0.82, 27.45], [2.4, 2.79, 25.78], [1.74, 0.82, 24.11], [2.28, 2.88, 22.48], [1.77, 0.82, 21.1], [1.5, 1.52, 18.75], [4.36, 2.13, 30.75], [5.02, 4.1, 29.14], [4.36, 2.13, 27.45], [5.02, 4.1, 25.78], [4.36, 2.13, 24.11], [5.16, 4.23, 22.33], [4.3, 2.19, 21.0], [4.91, 4.6, 18.81], [5.67, 6.06, 30.75], [6.33, 1.48, 29.14], [5.67, 6.07, 27.45], [6.33, 1.48, 25.78], [5.67, 6.06, 24.11], [6.3, 1.54, 22.46], [5.93, 6.21, 20.49], [5.31, 1.76, 18.75], [3.05, 4.75, 30.75], [3.71, 0.17, 29.14], [3.05, 4.76, 27.45], [3.71, 0.17, 25.78], [3.05, 4.75, 24.11], [3.87, 0.02, 22.37], [3.04, 4.6, 20.75], [3.6, 0.17, 19.49]], "largest_force_eV_per_A": 0.029}, "notes_on_the_results": {"warnings": ["The joined cell has rearranged, moving an atom of Cu in CuAu by 1.6 Å, and another search could end elsewhere.", "The calculated cell of CuAu differs in shape from its measured one by over 5%, so the fit and the strains may not be the real crystal's."]}, "run_times": ["structure search with the learned potential PET-MAD and D3 (80 atoms): 130 s on 16 vCPUs (AMD EPYC).", "r²SCAN+rVV10 relaxation of a slab in our DFT code, 5 runs (40 to 80 atoms): 23 to 635 s each on 16 vCPUs (AMD EPYC, Intel Xeon).", "r²SCAN+rVV10 single point of a slab in our DFT code, 5 runs (40 to 80 atoms): 31 to 509 s each on 16 vCPUs (AMD EPYC, Intel Xeon)."]}